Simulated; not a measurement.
{"formula": "LaY2RhAl3Si2", "space_group": "Amm2", "property": "orbital make-up of the electronic states", "method": {"name": "r²SCAN, with Löwdin's projections of the states", "program": "our DFT code", "known_error": "In our tests on 61 crystals, our DFT code and VASP agreed within 0.05 eV on a centre and 1 point on a share nine times in ten, but another choice of orbitals often changes a share by 10 to 60% of itself, and typically moves a centre by 0.1 eV, or by 0.3 for an early metal's d and 0.7 for a metal's p."}, "notes": ["Our DFT code projects the states on free atoms' orbitals, made orthogonal by Löwdin's method, and our own script averages over energy, so counts and shares are approximate.", "A shell's centre is the mean energy of the middle 80% of its filled states, over all its element's atoms, and its marks are the means around their 10% and 90% points. Its count includes its share of the bonds, so a formally empty shell has one too.", "Energies are from the Fermi level, and states are counted down to −12 eV, or −17 for La 5d, Y 4d, Al 3p and Si 3p. A shell may have gaps between its marks, so its centre is a mean and needn't be a level. Weight in a distant band can pull a mark far out, and the centre too.", "Densities of states are of both spins, and are converged to about 5%, except beside narrow peaks and in dips. Those at the Fermi level are averaged over about 0.1 eV, so beside a steep edge they take in its tail.", "The rest of the states lies in shells that aren't named, such as most elements' outer s, or in no orbital, as between the atoms. Most metals' empty p shells aren't projected on, so their neighbours' counts and shares take in part of that weight.", "The d shells of La and Y are wide enough to take in part of the neighbours' states, so their weight in the filled states and at the Fermi level can be too high.", "The f shell of La is empty in the free atom, so its count is mixed in from other states, and its weight in the filled states and at the Fermi level depends much on the projection."], "structure": {"cell": {"a": 4.291, "b": 12.199, "c": 6.966}, "sites": [["La", "2a", 0, 0, 0], ["Y", "4d", 0, 0.2067, 0.3789], ["Rh", "2a", 0, 0, 0.5734], ["Al", "2b", 0.5, 0, 0.3576], ["Al", "4e", 0.5, 0.1172, 0.6945], ["Si", "4e", 0.5, 0.1728, 0.0835]], "relaxed_in": "r²SCAN", "starting_structure": "a calculated one from the Open Quantum Materials Database"}, "values": {"filled_shells": {"La 5d": {"electrons_per_atom": 2.4, "centre_eV": -2.63, "lower_mark_eV": -6.8, "upper_mark_eV": -0.5}, "La 4f": {"electrons_per_atom": 0.2, "centre_eV": -2.0, "lower_mark_eV": -4.7, "upper_mark_eV": -0.4}, "Y 4d": {"electrons_per_atom": 2.1, "centre_eV": -2.59, "lower_mark_eV": -6.9, "upper_mark_eV": -0.5}, "Rh 4d": {"electrons_per_atom": 8.4, "centre_eV": -2.84, "lower_mark_eV": -4.2, "upper_mark_eV": -1.7}, "Al 3p": {"electrons_per_atom": 2.1, "centre_eV": -3.32, "lower_mark_eV": -7.8, "upper_mark_eV": -0.8}, "Si 3p": {"electrons_per_atom": 3.0, "centre_eV": -2.75, "lower_mark_eV": -5.6, "upper_mark_eV": -1.3}}, "states_at_the_fermi_level_per_eV_per_atom": 0.28, "mean_states_per_eV_per_atom_in_ranges_from_the_fermi_level": {"−1.5 to 0 eV": 0.41, "−0.3 to 0 eV": 0.28, "0 to 0.3 eV": 0.34, "0 to 1.5 eV": 0.51}, "shares_at_the_fermi_level_percent": {"Y 4d": 36, "Al 3p": 20, "La 5d": 18, "Rh 4d": 10, "Si 3p": 7, "La 4f": 2, "the rest": 8}, "states_at_the_fermi_level_per_eV_per_atom_of_its_element": {"La 5d": 0.45, "La 4f": 0.053, "Y 4d": 0.46, "Rh 4d": 0.26, "Al 3p": 0.16, "Si 3p": 0.083}}, "ground_state": {"method": "r²SCAN", "program": "our DFT code", "energy_above_hull_meV_per_atom": 31, "magnetic_order": "none"}, "notes_on_the_results": {"notes": ["Within 1.5 eV of the Fermi level the density of states, per eV and atom and averaged over about 0.1 eV, is highest (1.06) at +1.45 eV. Within 1.5 eV of the Fermi level it is lowest (0.27) at −0.10 eV."]}, "run_times": {"this_property": ["Our DFT code, r²SCAN single point with density of states (9 atoms, 288 k-points, 1,815-point k-mesh for the density of states): 32 s on 16 vCPUs (AMD EPYC)."]}}